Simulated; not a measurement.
{"material": "amorphous Sm₀.₈Si₀.₂O₁.₃₇N₀.₁₅ on Ge", "family": "amorphous insulators on silicon, germanium and other cubic channels", "design": {"channel": "Ge", "host": "Sm", "guest": "Si", "share": 0.2, "nitrogen": 0.1}, "what": "one periodic stack of amorphous Sm₀.₈Si₀.₂O₁.₃₇N₀.₁₅ and Ge(001), with two interfaces", "formula": "Sm39Ge88N9O81Si10", "method": "A stack is periodic, with two abrupt interfaces on Ge(001), and has no native oxide, interlayer, hydrogen or fixed charge. The insulator has just enough extra anions to take the electrons of the faces' cut bonds. The insulator was melted and quenched between the faces by the learned potential PET-MAD, with every mass set to 25 u, under restraints that keep the channel whole, its back bonds free of anions, the anions apart and the film unpolarised. Then r²SCAN relaxed it for up to about eight steps at one k-point, with the channel's inner planes held, and lined up the two sides by the potentials at their atoms. The insulator's edges are medians over 6 cells of the glass alone, which PET-MAD quenched and r²SCAN relaxed. They are from PBE0 with 1/ε∞ of exact exchange, in one snapshot of PET-MAD's zero-point and 300 K vibrations. The channel's edges are HSE06's at r²SCAN's lattice, with the valence edge raised as spin–orbit coupling raises r²SCAN's. The code is our DFT code, but for the channel's lattice and spin–orbit shift and the glass's ε∞, which are VASP's.", "check_against_measurements": {"summary": "This method failed its check, against internal photoemission from one group on 12 channels and photoemission from seven groups on silicon. Between channels, a change in the insulator's conduction edge over the channel's valence edge was 0.68 eV off (root mean square), where 0.5 was allowed and predicting no change gives 0.70. A change of insulator was 0.69 eV off for electrons, against 0.64, and 0.87 for holes, against 0.92. Without silica, both were about twice as far off as predicting no change. Against internal photoemission, the conduction edges of insulators other than silica lay 0.5 eV too low on silicon, on average, and 0.5 eV too high on germanium. Barriers for holes were 0.7 eV too high on average, and Al₂O₃'s and HfO₂'s on silicon 0.9 to 2.3 eV too high. Nine of the alloy channels weren't compared, SiGe among them. The channel's gap, which the barrier for electrons subtracts, is unchecked, as are the density, the permittivity and the bonds.", "properties": {}}, "known_limit": "Where our DFT code holds a lanthanide's 4f shell in the core, it uses pslibrary's PAW files with an added f projector. That projector was set by agreement with VASP, so a repeat in VASP isn't wholly independent.", "caveats": ["The potential feels no long-range field, and it sets where the ions near the interface end up, and so the interface's dipole. Melting eight pairs again in r²SCAN moved their mean barriers by up to 0.7 eV, and the standard errors leave that out.", "A stack has a gap if r²SCAN gives it over 0.3 eV at its one k-point. The others are averaged in, and the mean is unsound if they are the majority.", "The learned potential treated Sm as Y. DFT has Sm with its 4f shell in the core, so the edges leave out any 4f levels.", "By our own rule, a cell is partly crystallised if its cations' strongest Bragg peak is over half a perfect crystal's. Glassy ones have 0.15 to 0.4 of it, and some lie between.", "The hybrid's gaps of these glasses can miss those of real films by about 2 eV either way. Silica's is 9.9 eV against a measured 8.9 (Afanas'ev and Stesmans, 2000)."], "this_stack": {"electron_barrier_ev": 2.591, "hole_barrier_ev": 1.605, "r2scan_gap_at_one_k_point_ev": 0.293}, "mean_of_all_stacks": {"electron_barrier_ev": 2.37, "hole_barrier_ev": 1.825, "percent_with_a_gap": 80.0}, "partly_crystallised": false, "strongest_bragg_peak_of_the_cations": 0.218, "mean_atom_of_the_channel_faces": {"bonds_to_insulator_anions": 1.938, "bonds_to_insulator_cations": 0.0, "bonds_along_the_face": 0.0, "share_with_under_four_bonds": 0.062}, "largest_force_left_ev_angstrom": 0.059, "quench_ps": 13.8, "structure_from_learned_potential": {"lattice_angstrom": [[11.361, 0.0, 0.0], [0.0, 11.361, 0.0], [0.0, 0.0, 32.001]], "sites_fractional": [["Ge", 0.0201, 0.0169, 0.4394], ["Ge", 0.2348, 0.2213, 0.4524], ["Ge", 0.0258, 0.5353, 0.4531], ["Ge", 0.2366, 0.735, 0.4365], ["Ge", 0.5205, 0.0393, 0.4458], ["Ge", 0.7327, 0.2523, 0.446], ["Ge", 0.5075, 0.5361, 0.4483], ["Ge", 0.7421, 0.7107, 0.455], ["Ge", 0.1286, 0.3785, 0.4088], ["Ge", 0.3708, 0.1321, 0.3998], ["Ge", 0.1303, 0.8806, 0.3955], ["Ge", 0.3774, 0.6248, 0.3952], ["Ge", 0.6146, 0.3864, 0.4029], ["Ge", 0.8717, 0.1331, 0.4017], ["Ge", 0.6362, 0.8742, 0.4087], ["Ge", 0.877, 0.6195, 0.4026], ["Ge", 0.0031, 0.2571, 0.3588], ["Ge", 0.256, 0.0033, 0.3535], ["Ge", 0.9972, 0.7504, 0.3562], ["Ge", 0.2492, 0.4935, 0.3566], ["Ge", 0.5002, 0.2556, 0.3563], ["Ge", 0.7508, 0.0002, 0.3582], ["Ge", 0.5063, 0.7579, 0.3571], ["Ge", 0.7492, 0.4988, 0.3568], ["Ge", 0.125, 0.125, 0.3106], ["Ge", 0.375, 0.375, 0.3106], ["Ge", 0.125, 0.625, 0.3106], ["Ge", 0.375, 0.875, 0.3106], ["Ge", 0.625, 0.125, 0.3106], ["Ge", 0.875, 0.375, 0.3106], ["Ge", 0.625, 0.625, 0.3106], ["Ge", 0.875, 0.875, 0.3106], ["Ge", 0.0, 0.0, 0.2663], ["Ge", 0.25, 0.25, 0.2663], ["Ge", 0.0, 0.5, 0.2663], ["Ge", 0.25, 0.75, 0.2663], ["Ge", 0.5, 0.0, 0.2663], ["Ge", 0.75, 0.25, 0.2663], ["Ge", 0.5, 0.5, 0.2663], ["Ge", 0.75, 0.75, 0.2663], ["Ge", 0.125, 0.375, 0.2219], ["Ge", 0.375, 0.125, 0.2219], ["Ge", 0.125, 0.875, 0.2219], ["Ge", 0.375, 0.625, 0.2219], ["Ge", 0.625, 0.375, 0.2219], ["Ge", 0.875, 0.125, 0.2219], ["Ge", 0.625, 0.875, 0.2219], ["Ge", 0.875, 0.625, 0.2219], ["Ge", 0.0, 0.25, 0.1775], ["Ge", 0.25, 0.0, 0.1775], ["Ge", 0.0, 0.75, 0.1775], ["Ge", 0.25, 0.5, 0.1775], ["Ge", 0.5, 0.25, 0.1775], ["Ge", 0.75, 0.0, 0.1775], ["Ge", 0.5, 0.75, 0.1775], ["Ge", 0.75, 0.5, 0.1775], ["Ge", 0.125, 0.125, 0.1331], ["Ge", 0.375, 0.375, 0.1331], ["Ge", 0.125, 0.625, 0.1331], ["Ge", 0.375, 0.875, 0.1331], ["Ge", 0.625, 0.125, 0.1331], ["Ge", 0.875, 0.375, 0.1331], ["Ge", 0.625, 0.625, 0.1331], ["Ge", 0.875, 0.875, 0.1331], ["Ge", 0.9984, 0.0006, 0.0865], ["Ge", 0.26, 0.2466, 0.0882], ["Ge", 0.0013, 0.5017, 0.0862], ["Ge", 0.245, 0.7598, 0.0893], ["Ge", 0.5, 0.0002, 0.0867], ["Ge", 0.7552, 0.2472, 0.0896], ["Ge", 0.4951, 0.5034, 0.09], ["Ge", 0.7582, 0.748, 0.0878], ["Ge", 0.1464, 0.3825, 0.0466], ["Ge", 0.3804, 0.1267, 0.0389], ["Ge", 0.1391, 0.8933, 0.0411], ["Ge", 0.3784, 0.6425, 0.048], ["Ge", 0.6245, 0.3739, 0.0506], ["Ge", 0.8794, 0.1312, 0.0417], ["Ge", 0.6435, 0.8851, 0.0457], ["Ge", 0.8824, 0.6323, 0.0384], ["Ge", 0.0288, 0.2526, 0.0042], ["Ge", 0.2233, 0.0436, 0.9872], ["Ge", 0.0457, 0.7416, 0.9962], ["Ge", 0.2613, 0.5237, 0.0015], ["Ge", 0.5423, 0.2337, 0.9997], ["Ge", 0.7466, 0.0161, 0.9947], ["Ge", 0.5267, 0.7462, 0.0053], ["Ge", 0.7188, 0.5147, 0.0053], ["O", 0.2611, 0.6941, 0.8817], ["N", 0.3203, 0.2183, 0.4997], ["O", 0.218, 0.2718, 0.6472], ["O", 0.7286, 0.0384, 0.7178], ["Sm", 0.1592, 0.3187, 0.7967], ["O", 0.4611, 0.1608, 0.5591], ["Sm", 0.0184, 0.0791, 0.5392], ["O", 0.8791, 0.339, 0.9039], ["O", 0.5692, 0.9161, 0.8893], ["O", 0.9279, 0.5639, 0.9281], ["O", 0.7784, 0.6679, 0.8286], ["O", 0.2185, 0.5643, 0.687], ["Sm", 0.7933, 0.9383, 0.5911], ["Si", 0.3696, 0.0966, 0.5252], ["O", 0.8785, 0.8046, 0.7731], ["Sm", 0.4133, 0.3616, 0.5411], ["O", 0.6099, 0.3829, 0.548], ["Sm", 0.9816, 0.6421, 0.8], ["O", 0.5112, 0.3122, 0.9521], ["N", 0.1261, 0.6545, 0.468], ["O", 0.1879, 0.9787, 0.8247], ["N", 0.6373, 0.1214, 0.9723], ["O", 0.6983, 0.7293, 0.9167], ["O", 0.1225, 0.7498, 0.7716], ["Sm", 0.4608, 0.311, 0.848], ["O", 0.7521, 0.4638, 0.6737], ["O", 0.9208, 0.4236, 0.8299], ["Si", 0.3074, 0.0463, 0.8425], ["N", 0.7336, 0.4343, 0.9564], ["O", 0.7727, 0.3149, 0.4939], ["Sm", 0.0161, 0.9272, 0.6485], ["Sm", 0.3395, 0.9146, 0.6913], ["O", 0.9266, 0.0521, 0.7996], ["O", 0.4419, 0.3903, 0.6129], ["Sm", 0.2803, 0.6203, 0.5228], ["Si", 0.8778, 0.4388, 0.9427], ["N", 0.3067, 0.0001, 0.8928], ["O", 0.4992, 0.8185, 0.9551], ["O", 0.0232, 0.713, 0.8639], ["O", 0.1123, 0.1235, 0.4675], ["O", 0.9773, 0.945, 0.4854], ["O", 0.675, 0.8771, 0.814], ["O", 0.6506, 0.6851, 0.6711], ["O", 0.871, 0.0552, 0.6395], ["O", 0.0037, 0.2073, 0.8534], ["Sm", 0.6669, 0.1977, 0.5413], ["Sm", 0.0017, 0.7782, 0.5208], ["O", 0.0336, 0.2464, 0.5746], ["O", 0.3362, 0.7725, 0.4769], ["Sm", 0.4841, 0.8285, 0.7777], ["N", 0.1208, 0.1548, 0.9754], ["O", 0.8582, 0.8018, 0.6462], ["O", 0.4249, 0.0012, 0.8146], ["O", 0.3848, 0.6697, 0.8112], ["Si", 0.6251, 0.2957, 0.7615], ["O", 0.6577, 0.7328, 0.7568], ["Sm", 0.6282, 0.4161, 0.6164], ["O", 0.4939, 0.6817, 0.8876], ["O", 0.4147, 0.107, 0.6743], ["O", 0.8137, 0.9299, 0.9569], ["O", 0.6355, 0.8615, 0.5583], ["Sm", 0.4075, 0.1339, 0.7495], ["Sm", 0.7552, 0.5115, 0.5293], ["O", 0.4493, 0.0023, 0.4963], ["O", 0.2403, 0.028, 0.7386], ["Sm", 0.5094, 0.802, 0.5116], ["Sm", 0.9454, 0.4256, 0.7243], ["Si", 0.1043, 0.6226, 0.6623], ["Sm", 0.7314, 0.8544, 0.6956], ["Si", 0.921, 0.0838, 0.849], ["O", 0.1421, 0.7027, 0.556], ["O", 0.5361, 0.1604, 0.8841], ["O", 0.4981, 0.9628, 0.7316], ["Si", 0.9794, 0.3449, 0.8665], ["O", 0.6254, 0.1433, 0.4695], ["O", 0.7664, 0.2917, 0.7668], ["O", 0.6814, 0.5974, 0.589], ["O", 0.9659, 0.4982, 0.5036], ["O", 0.0338, 0.2596, 0.7552], ["Si", 0.3763, 0.6346, 0.8601], ["O", 0.9446, 0.2694, 0.6829], ["O", 0.9656, 0.3777, 0.9768], ["O", 0.3745, 0.7552, 0.7297], ["N", 0.6164, 0.6267, 0.4771], ["O", 0.2478, 0.449, 0.5608], ["O", 0.5882, 0.4324, 0.775], ["Si", 0.7528, 0.7718, 0.794], ["Sm", 0.8756, 0.1397, 0.7369], ["Sm", 0.253, 0.628, 0.7536], ["O", 0.0433, 0.7898, 0.9429], ["O", 0.568, 0.2528, 0.7185], ["O", 0.6233, 0.3958, 0.8734], ["Sm", 0.1461, 0.1758, 0.7024], ["O", 0.0908, 0.5362, 0.6212], ["O", 0.0116, 0.0169, 0.7133], ["Sm", 0.4616, 0.029, 0.9298], ["O", 0.193, 0.0133, 0.6462], ["O", 0.1354, 0.76, 0.6522], ["O", 0.8264, 0.1057, 0.5546], ["O", 0.3389, 0.5067, 0.955], ["Sm", 0.7417, 0.4749, 0.8205], ["O", 0.3941, 0.8693, 0.6305], ["O", 0.6432, 0.9314, 0.6423], ["O", 0.68, 0.2281, 0.6162], ["O", 0.8591, 0.4427, 0.5864], ["O", 0.3058, 0.1914, 0.832], ["O", 0.4117, 0.4889, 0.489], ["N", 0.4037, 0.7281, 0.5607], ["Sm", 0.1515, 0.8758, 0.8831], ["Sm", 0.8726, 0.8034, 0.9072], ["Sm", 0.2708, 0.4435, 0.6329], ["O", 0.8238, 0.707, 0.5032], ["Sm", 0.6204, 0.0456, 0.8362], ["O", 0.391, 0.4916, 0.8673], ["Sm", 0.0458, 0.4327, 0.5632], ["O", 0.5921, 0.6083, 0.9871], ["O", 0.7867, 0.1213, 0.865], ["O", 0.1021, 0.4081, 0.8777], ["Sm", 0.1136, 0.5852, 0.9086], ["Sm", 0.6916, 0.2494, 0.9151], ["O", 0.9826, 0.5952, 0.6879], ["N", 0.0005, 0.9128, 0.5743], ["Sm", 0.5504, 0.7695, 0.6111], ["O", 0.2755, 0.2765, 0.7465], ["Si", 0.5731, 0.7867, 0.9103], ["Sm", 0.3187, 0.1324, 0.6185], ["Sm", 0.0767, 0.9358, 0.7702], ["Sm", 0.5232, 0.4963, 0.9296], ["Sm", 0.2445, 0.8392, 0.5896], ["Sm", 0.8822, 0.2343, 0.6194], ["O", 0.9681, 0.9696, 0.8759], ["O", 0.2739, 0.026, 0.5543], ["O", 0.8237, 0.539, 0.7598], ["O", 0.1079, 0.4993, 0.7747], ["Sm", 0.8279, 0.6091, 0.6355], ["O", 0.1426, 0.6177, 0.9817], ["Sm", 0.6106, 0.1061, 0.6698], ["Sm", 0.6621, 0.559, 0.7223], ["O", 0.5584, 0.2124, 0.7976]]}, "structure_after_r2scan": {"lattice_angstrom": [[11.361, 0.0, 0.0], [0.0, 11.361, 0.0], [0.0, 0.0, 32.001]], "sites_fractional": [["Ge", 0.0104, 0.0141, 0.4352], ["Ge", 0.2282, 0.2153, 0.4468], ["Ge", 0.015, 0.5365, 0.4464], ["Ge", 0.2287, 0.7365, 0.4323], ["Ge", 0.5116, 0.0343, 0.4402], ["Ge", 0.7266, 0.2447, 0.4412], ["Ge", 0.4974, 0.526, 0.4414], ["Ge", 0.7251, 0.7086, 0.4481], ["Ge", 0.1233, 0.3766, 0.4075], ["Ge", 0.3656, 0.1303, 0.3957], ["Ge", 0.124, 0.8815, 0.3929], ["Ge", 0.3689, 0.6251, 0.3921], ["Ge", 0.6112, 0.3811, 0.3996], ["Ge", 0.8657, 0.13, 0.3983], ["Ge", 0.6268, 0.8731, 0.4056], ["Ge", 0.868, 0.6208, 0.3987], ["Ge", 0.0014, 0.2546, 0.3572], ["Ge", 0.2524, 0.0002, 0.3513], ["Ge", 0.9945, 0.7485, 0.3542], ["Ge", 0.2443, 0.4906, 0.3548], ["Ge", 0.4979, 0.2522, 0.3537], ["Ge", 0.7465, 0.9964, 0.356], ["Ge", 0.5025, 0.7548, 0.3552], ["Ge", 0.7457, 0.4955, 0.3545], ["Ge", 0.125, 0.125, 0.3106], ["Ge", 0.375, 0.375, 0.3106], ["Ge", 0.125, 0.625, 0.3106], ["Ge", 0.375, 0.875, 0.3106], ["Ge", 0.625, 0.125, 0.3106], ["Ge", 0.875, 0.375, 0.3106], ["Ge", 0.625, 0.625, 0.3106], ["Ge", 0.875, 0.875, 0.3106], ["Ge", 0.0, 0.0, 0.2663], ["Ge", 0.25, 0.25, 0.2663], ["Ge", 0.0, 0.5, 0.2663], ["Ge", 0.25, 0.75, 0.2663], ["Ge", 0.5, 0.0, 0.2663], ["Ge", 0.75, 0.25, 0.2663], ["Ge", 0.5, 0.5, 0.2663], ["Ge", 0.75, 0.75, 0.2663], ["Ge", 0.125, 0.375, 0.2219], ["Ge", 0.375, 0.125, 0.2219], ["Ge", 0.125, 0.875, 0.2219], ["Ge", 0.375, 0.625, 0.2219], ["Ge", 0.625, 0.375, 0.2219], ["Ge", 0.875, 0.125, 0.2219], ["Ge", 0.625, 0.875, 0.2219], ["Ge", 0.875, 0.625, 0.2219], ["Ge", 0.0, 0.25, 0.1775], ["Ge", 0.25, 0.0, 0.1775], ["Ge", 0.0, 0.75, 0.1775], ["Ge", 0.25, 0.5, 0.1775], ["Ge", 0.5, 0.25, 0.1775], ["Ge", 0.75, 0.0, 0.1775], ["Ge", 0.5, 0.75, 0.1775], ["Ge", 0.75, 0.5, 0.1775], ["Ge", 0.125, 0.125, 0.1331], ["Ge", 0.375, 0.375, 0.1331], ["Ge", 0.125, 0.625, 0.1331], ["Ge", 0.375, 0.875, 0.1331], ["Ge", 0.625, 0.125, 0.1331], ["Ge", 0.875, 0.375, 0.1331], ["Ge", 0.625, 0.625, 0.1331], ["Ge", 0.875, 0.875, 0.1331], ["Ge", 0.9957, 0.0044, 0.0872], ["Ge", 0.2563, 0.2467, 0.0892], ["Ge", 1.0, 0.5015, 0.0878], ["Ge", 0.2468, 0.7571, 0.0902], ["Ge", 0.5013, 0.9959, 0.0879], ["Ge", 0.7563, 0.2443, 0.09], ["Ge", 0.4951, 0.5022, 0.0911], ["Ge", 0.7568, 0.7468, 0.0887], ["Ge", 0.1388, 0.3792, 0.0479], ["Ge", 0.385, 0.1267, 0.0416], ["Ge", 0.1255, 0.88, 0.0438], ["Ge", 0.3759, 0.6367, 0.0485], ["Ge", 0.6228, 0.3697, 0.0527], ["Ge", 0.8757, 0.1286, 0.0396], ["Ge", 0.6402, 0.8788, 0.0459], ["Ge", 0.8768, 0.6262, 0.0401], ["Ge", 0.0255, 0.2533, 0.0031], ["Ge", 0.2122, 0.0457, 0.0032], ["Ge", 0.0329, 0.7332, 0.9984], ["Ge", 0.2529, 0.5187, 0.0047], ["Ge", 0.5431, 0.2293, 0.0022], ["Ge", 0.7436, 0.0041, 0.9952], ["Ge", 0.5254, 0.7353, 0.0069], ["Ge", 0.7199, 0.5048, 0.0075], ["O", 0.2587, 0.6851, 0.8842], ["N", 0.311, 0.2048, 0.494], ["O", 0.219, 0.2403, 0.6418], ["O", 0.7076, 0.0243, 0.7212], ["Sm", 0.1547, 0.2955, 0.7989], ["O", 0.4518, 0.1409, 0.5533], ["Sm", 0.0301, 0.0694, 0.5367], ["O", 0.8723, 0.3396, 0.9014], ["O", 0.5762, 0.9003, 0.8921], ["O", 0.9211, 0.562, 0.9269], ["O", 0.7841, 0.6555, 0.8325], ["O", 0.2104, 0.54, 0.6841], ["Sm", 0.7864, 0.9244, 0.5894], ["Si", 0.3581, 0.0829, 0.5191], ["O", 0.8742, 0.7864, 0.7727], ["Sm", 0.4062, 0.3463, 0.537], ["O", 0.6045, 0.3731, 0.5438], ["Sm", 0.9846, 0.6228, 0.8002], ["O", 0.5058, 0.3032, 0.955], ["N", 0.1153, 0.6545, 0.4611], ["O", 0.1863, 0.9656, 0.8275], ["N", 0.6342, 0.1145, 0.9762], ["O", 0.6825, 0.6963, 0.9198], ["O", 0.1285, 0.7282, 0.7688], ["Sm", 0.4592, 0.304, 0.8448], ["O", 0.7638, 0.4413, 0.6738], ["O", 0.928, 0.3973, 0.8265], ["Si", 0.3073, 0.0297, 0.8449], ["N", 0.7391, 0.4223, 0.9598], ["O", 0.7702, 0.3023, 0.4892], ["Sm", 0.0034, 0.9091, 0.6507], ["Sm", 0.3309, 0.8797, 0.6914], ["O", 0.9082, 0.0386, 0.8016], ["O", 0.4369, 0.375, 0.6097], ["Sm", 0.2715, 0.6049, 0.5164], ["Si", 0.8773, 0.4346, 0.9418], ["N", 0.3056, 0.9913, 0.8961], ["O", 0.49, 0.7975, 0.9557], ["O", 0.0272, 0.6951, 0.8649], ["O", 0.1029, 0.1223, 0.4609], ["O", 0.9717, 0.9402, 0.481], ["O", 0.6711, 0.8516, 0.8146], ["O", 0.6394, 0.6558, 0.6693], ["O", 0.8502, 0.0452, 0.6423], ["O", 0.0019, 0.1873, 0.8568], ["Sm", 0.6646, 0.1818, 0.5377], ["Sm", 0.9857, 0.7629, 0.5142], ["O", 0.0315, 0.2459, 0.5702], ["O", 0.3219, 0.7734, 0.4741], ["Sm", 0.4795, 0.7986, 0.7813], ["N", 0.1313, 0.1553, 0.9793], ["O", 0.8433, 0.7873, 0.645], ["O", 0.4224, 0.9784, 0.8175], ["O", 0.3706, 0.6418, 0.8116], ["Si", 0.6209, 0.2818, 0.7626], ["O", 0.6555, 0.7037, 0.759], ["Sm", 0.6242, 0.4112, 0.6137], ["O", 0.4872, 0.6759, 0.8839], ["O", 0.414, 0.0876, 0.6776], ["O", 0.7978, 0.9163, 0.9557], ["O", 0.6175, 0.8663, 0.5569], ["Sm", 0.404, 0.1077, 0.7505], ["Sm", 0.7408, 0.5088, 0.5229], ["O", 0.4401, 0.9928, 0.4892], ["O", 0.2357, 1.0, 0.7391], ["Sm", 0.5029, 0.7923, 0.5075], ["Sm", 0.9408, 0.4086, 0.7259], ["Si", 0.0962, 0.6057, 0.6632], ["Sm", 0.7119, 0.8348, 0.6984], ["Si", 0.9148, 0.0683, 0.851], ["O", 0.1185, 0.6656, 0.5524], ["O", 0.5349, 0.1494, 0.8842], ["O", 0.4908, 0.9266, 0.7319], ["Si", 0.9785, 0.3272, 0.8664], ["O", 0.6185, 0.1354, 0.4627], ["O", 0.7623, 0.2853, 0.7669], ["O", 0.6774, 0.596, 0.5839], ["O", 0.9471, 0.51, 0.4966], ["O", 0.0302, 0.2328, 0.7565], ["Si", 0.3676, 0.6209, 0.8612], ["O", 0.954, 0.2499, 0.6819], ["O", 0.9834, 0.3754, 0.9696], ["O", 0.3893, 0.7115, 0.7257], ["N", 0.6037, 0.6185, 0.4695], ["O", 0.2392, 0.435, 0.5574], ["O", 0.5734, 0.4077, 0.7842], ["Si", 0.7517, 0.749, 0.7948], ["Sm", 0.868, 0.1224, 0.7356], ["Sm", 0.2557, 0.5926, 0.7521], ["O", 0.033, 0.7827, 0.9463], ["O", 0.571, 0.2648, 0.7163], ["O", 0.6153, 0.3882, 0.8777], ["Sm", 0.145, 0.1558, 0.7001], ["O", 0.0624, 0.5235, 0.6224], ["O", 0.004, 0.9942, 0.7145], ["Sm", 0.4642, 0.0191, 0.9327], ["O", 0.1819, 0.9939, 0.6457], ["O", 0.1352, 0.7401, 0.6511], ["O", 0.8316, 0.0948, 0.5537], ["O", 0.315, 0.4982, 0.9553], ["Sm", 0.7426, 0.4574, 0.8243], ["O", 0.3795, 0.8762, 0.6242], ["O", 0.6294, 0.9158, 0.6426], ["O", 0.6745, 0.2184, 0.6109], ["O", 0.8455, 0.431, 0.5823], ["O", 0.3076, 0.1714, 0.8317], ["O", 0.4042, 0.4712, 0.4813], ["N", 0.393, 0.711, 0.557], ["Sm", 0.1448, 0.8645, 0.8885], ["Sm", 0.8633, 0.7692, 0.905], ["Sm", 0.2588, 0.4183, 0.6291], ["O", 0.7953, 0.7198, 0.4977], ["Sm", 0.6252, 0.0287, 0.8357], ["O", 0.3792, 0.4802, 0.8714], ["Sm", 0.035, 0.4385, 0.5571], ["O", 0.5905, 0.5958, 0.9918], ["O", 0.7856, 0.1119, 0.8687], ["O", 0.1017, 0.3884, 0.8777], ["Sm", 0.1239, 0.5607, 0.913], ["Sm", 0.6916, 0.237, 0.9177], ["O", 0.98, 0.592, 0.6923], ["N", 0.0035, 0.8953, 0.5718], ["Sm", 0.5388, 0.756, 0.6092], ["O", 0.2743, 0.2605, 0.746], ["Si", 0.5667, 0.7699, 0.9113], ["Sm", 0.3285, 0.0933, 0.6163], ["Sm", 0.0699, 0.9152, 0.7733], ["Sm", 0.5175, 0.4897, 0.9313], ["Sm", 0.2187, 0.8203, 0.5863], ["Sm", 0.8821, 0.229, 0.6169], ["O", 0.9594, 0.951, 0.8758], ["O", 0.2592, 0.0105, 0.5462], ["O", 0.8123, 0.5247, 0.7614], ["O", 0.1004, 0.4748, 0.7723], ["Sm", 0.8335, 0.5913, 0.6341], ["O", 0.1322, 0.6124, 0.9869], ["Sm", 0.6126, 0.1003, 0.6675], ["Sm", 0.6479, 0.5277, 0.7216], ["O", 0.5602, 0.1859, 0.7948]]}, "definitions": "The barrier for holes is the channel's valence edge less the insulator's, and that for electrons is the insulator's conduction edge less the channel's. By our own rule, the glass's valence edge passes over one filled level for every 20 anions, which in oxides usually puts it 0.2 to 0.7 eV under the highest, and with nitrogen can put it further. Its conduction edge passes over up to as many empty levels that are spread over fewer than ten atoms.", "run_times": ["r²SCAN and HSE06 on the channel's crystal in our DFT code (8 atoms): 44 s on 16 vCPUs (Intel Xeon).", "melt, quench and vibrations of the glass with PET-MAD, 6 runs (101 atoms): 2,390 to 2,556 s each on 4 vCPUs (AMD EPYC).", "r²SCAN relaxation of the glass in our DFT code, 6 runs (101 atoms): 159 to 736 s each on 16 vCPUs (AMD EPYC, Intel Xeon).", "levels of the glass in our DFT code, once with HSE06 and twice with dielectric-dependent PBE0, 6 runs (101 atoms): 459 to 633 s each on 16 vCPUs (AMD EPYC, Intel Xeon).", "melt and quench of the insulator on the channel with PET-MAD, 10 runs (227 atoms): 548 to 1,308 s each on 16 vCPUs (AMD EPYC, Intel Xeon).", "r²SCAN relaxation of the stack in our DFT code, 10 runs (227 atoms): 321 to 969 s each on 16 vCPUs (AMD EPYC, Intel Xeon)."]}